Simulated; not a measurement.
{"formula": "Zr3Ga2", "space_group": "P4/mbm", "property": "surface energy and work function", "of": {"face": "(1 1 0)", "termination": "half a plane of Zr, with Zr at 0.76 Å beneath it as cut"}, "method": {"name": "r²SCAN on a slab", "program": "dft", "known_error": "In our r²SCAN tests on four faces of Fe and Ni, work functions were 0.25 to 1.0 eV too low, and Fe's mean surface energy matched measurement; other magnets' are untested."}, "notes": ["Those differ slightly, which adds to the error of any difference between the runs, and can by itself fail a check.", "The slab was started in the crystal's magnetic order, and no other was tried at the face.", "The surface stress is rough: in our test on one face of a metal, it went from 0.8 to 1.9 N/m with the mesh and the thickness.", "The moments are sizes, for each element's outermost atoms, however deep those lie. Each is within a sphere whose radius is about 0.4 of its atom's shortest bond, so a change in that bond at the face changes the value by that alone.", "The cut leaves half of one plane on each side, and a face that ends in a whole plane can have very different values.", "The cut breaks 20.7 Zr–Ga (2.80 to 2.91 Å) and 20.7 Zr–Zr (3.28 Å) bonds per nm², for the two new faces together.", "The slab is bare and stoichiometric. A learned potential (PET-OMat) chose its cut and starting positions, from which r²SCAN relaxed it. A reconstruction may have been missed, and no other thickness was tried.", "The remaining notes are on the crystal's structure and ground state.", "r²SCAN can give a metal moments that are too large, or that the real one lacks, and can choose the wrong order."], "values": {"surface_energy_J_per_m2": 2.08, "work_function_eV": 3.25, "tensile_surface_stress_averaged_over_directions_N_per_m": 1.2, "outer_atoms_move_out_from_slab_middle_A": {"Zr": -0.19}, "moment_within_spheres_of_topmost_atoms_μB": {"Zr": 0.68}, "their_moment_within_spheres_in_the_crystal_μB": {"Zr": 0.57}}, "structure": {"cell": {"a": 7.325, "c": 3.726}, "sites": [["Zr", "2a", 0, 0, 0], ["Zr", "4h", 0.1768, 0.6768, 0.5], ["Ga", "4g", 0.3779, 0.8779, 0]], "relaxed_in": "r²SCAN", "starting_structure": "a measured one from the Crystallography Open Database", "slab": {"atoms": 40, "thickness_A": 10.4, "surface_cell": {"a": 7.45, "b": 10.36, "gamma": 90.0}}}, "ground_state": {"method": "r²SCAN", "program": "dft", "energy_above_hull_meV_per_atom": 0, "magnetic_order": "antiferromagnetic"}, "notes_on_the_results": {"notes": ["Another cut of this face gives 2.05 J/m², as the mean of its two sides.", "Another cut of this face gives 2.04 J/m², as the mean of its two sides."]}, "run_times": {"this_property": ["The learned potential PET-OMat, first guess at the structure, which DFT may not use (20 atoms): 8 s on 4 vCPUs (AMD EPYC).", "The learned potential PET-OMat, screening and relaxations of candidate slabs, 5 runs: from 61 s (at most 96 atoms, 1 face) to 2.0 min (at most 96 atoms, 8 faces) on 16 vCPUs, summing to 7.1 min.", "r²SCAN relaxation in a fixed cell, 4 runs (spin-polarised, cell with vacuum): from 3.3 min (40 atoms, 25 k-points, 6 steps) to 8.8 min (80 atoms, 15 k-points, 5 steps) on 16 vCPUs, summing to 21 min.", "r²SCAN single point, 9 runs (spin-polarised): from 1.9 min (20 atoms, 576 k-points) to 8.8 min (80 atoms, 32 k-points, cell with vacuum) on 16 vCPUs (AMD EPYC), summing to 43 min.", "r²SCAN relaxation in a fixed cell (40 atoms, 20 k-points, spin-polarised, cell with vacuum, 5 steps): 26 min on 16 vCPUs (AMD EPYC).", "r²SCAN relaxation in a fixed cell (80 atoms, 10 k-points, spin-polarised, cell with vacuum, 4 steps): 50 min on 32 vCPUs (AMD EPYC).", "r²SCAN single point (40 atoms, 48 k-points, spin-polarised, cell with vacuum): 22 min on 16 vCPUs (AMD EPYC).", "r²SCAN single point (80 atoms, 24 k-points, spin-polarised, cell with vacuum): 47 min on 32 vCPUs (AMD EPYC).", "Together these used 83 vCPU-hours.", "These runs were for 6 cuts of its faces together."]}}